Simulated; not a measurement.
{"formula": "YSc3Mg4", "space_group": "P4/mmm", "property": "plasma frequency and Fermi velocity", "method": {"name": "r²SCAN", "program": "The DFT code and BoltzTraP2 26.3.1", "known_error": "In our tests on 28 metals, its plasma frequencies missed the measured ones by 13% in the median and were mostly too high, most of all in the magnets Fe and FeSn, at 1.7 and 2.6 times the measured."}, "notes": ["BoltzTraP2 interpolated the bands from 4522 irreducible k-points. The sums over the Fermi surface are at 300 K, without spin–orbit coupling. The plasma frequency is Drude's, unscreened. All electrons are taken to have one mean free path λ, which isn't calculated. Correlations that make electrons heavier are left out.", "These are the figures of the magnetic order that is given, and can change much with that order."], "caution": "The crystal's structure or ground state is in some doubt; see the notes after the results.", "values": {"plasma_frequency_eV": 3.6, "rms_fermi_velocity_1e5_m_per_s": 3.68, "resistivity_times_mean_free_path_1e-16_ohm_m2": 15.3, "lowest_plasma_frequency_eV": 3.59, "highest_plasma_frequency_eV": 3.63, "resistivity_times_mean_free_path_along_best_axis_1e-16_ohm_m2": 15.2, "resistivity_times_mean_free_path_along_worst_axis_1e-16_ohm_m2": 15.3, "spin_polarisation_of_current_percent": -10}, "structure": {"cell": {"a": 5.148, "c": 7.361}, "sites": [["Y", "1a", 0, 0, 0], ["Sc", "1b", 0, 0, 0.5], ["Sc", "1c", 0.5, 0.5, 0], ["Sc", "1d", 0.5, 0.5, 0.5], ["Mg", "4i", 0, 0.5, 0.2609]], "relaxed_in": "r²SCAN", "starting_structure": "a calculated one from the Alexandria database"}, "ground_state": {"method": "r²SCAN", "program": "dft", "energy_above_hull_meV_per_atom": 12, "magnetic_order": "ferrimagnetic", "kind_of_order_is_decided_in_this_method": false}, "notes_on_the_results": {"notes": ["The plasma frequency is 3.59 eV in the ab plane and 3.63 along c, with a root mean square of 3.60.", "The resistivity times λ is 15.3 × 10⁻¹⁶ Ω m² in the ab plane and 15.2 along c, with a harmonic mean of 15.3.", "The mean plasma frequency is 2.42 eV for the majority spin and 2.67 eV for the minority spin, which add in squares. In these sums the two spins have 0.42 and 0.47 states per eV and atom, with root-mean-square velocities of 3.59 and 3.76 × 10⁵ m/s. With one relaxation time, the current's spin polarisation is 10%, in favour of the minority spin.", "The remaining notes are on the crystal's structure and ground state.", "The magnetic order is undecided, since the lowest states are too close to rank with confidence. DFT often gives a metal weak moments that the real one lacks, so this one's may not be real."]}, "run_times": {"this_property": ["r²SCAN single point with band energies, 15 runs (8 atoms, 490 k-points, spin-polarised): from 17 s (bands at 50 k-points) to 44 s (bands at 1,130 k-points) on 16 vCPUs (AMD EPYC), summing to 7.4 min.", "BoltzTraP2, band interpolation and Boltzmann transport, 5 runs (8 atoms, 16 bands): from 3 s (50 irreducible k-points) to 25 s (1,710 irreducible k-points) on 4 vCPUs (AMD EPYC), summing to 44 s.", "BoltzTraP2, band interpolation and Boltzmann transport (8 atoms, 16 bands, 4,522 irreducible k-points): 2.1 min on 32 vCPUs (AMD EPYC).", "Together these used 3.2 vCPU-hours."]}}